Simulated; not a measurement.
{"formula": "Cs2CeAg2Te4", "space_group": "C2/m", "property": "band gap", "method": {"name": "HSE06, without phonons or spin–orbit coupling, but for the values that name the coupling", "program": "dft", "known_error": "In our three tests on gaps that end in an empty f level, HSE06 without spin–orbit coupling lay 0 to 1.1 eV above the measured optical gap."}, "notes": ["HSE06's band edges were sought on its k-mesh, at points where the ground state's bands lie at or near their edges, and where its own levels pointed to a narrower gap. So a place that symmetry doesn't fix is usually taken from those bands, and is only rough.", "The change that spin–orbit coupling makes to the gap is from HSE06 made self-consistent with it.", "Coordinates of k are in the reciprocal axes of the conventional cell.", "The remaining notes are on the crystal's structure and ground state.", "r²SCAN leaves the 4f electron of trivalent Ce at the Fermi level, which can make an insulator a metal. A partly filled 4f shell has several states in r²SCAN, and a calculation can end in one that is up to 0.1 eV per atom above the lowest.", "The ground state's two gaps alone don't show whether spin–orbit coupling has inverted the bands."], "caution": "The crystal's structure or ground state is in some doubt; see the notes after the results.", "values": {"band_gap_eV": 0.74, "gap_type": "indirect", "valence_top_at": "Γ", "conduction_bottom_at": "near k = (0, 0.5, 0)", "least_direct_gap_eV": 1.07, "least_direct_gap_at": "zone-boundary point k = (1, 0, 0)", "band_gap_with_spin_orbit_eV": 0.63, "least_direct_gap_with_spin_orbit_eV": 0.91}, "structure": {"cell": {"a": 16.481, "b": 4.555, "c": 8.912, "beta": 108.51}, "sites": [["Cs", "4i", 0.1348, 0, 0.5683], ["Ag", "4i", 0.3185, 0, 0.0155], ["Ce", "2a", 0, 0, 0], ["Te", "4i", 0.1935, 0, 0.1808], ["Te", "4i", 0.486, 0, 0.2298]], "relaxed_in": "r²SCAN+rVV10", "starting_structure": "a calculated one from the Alexandria database"}, "ground_state": {"method": "r²SCAN+rVV10", "program": "dft", "energy_above_hull_meV_per_atom": 0, "band_gap_eV": 0.23, "band_gap_with_spin_orbit_eV": 0.13, "magnetic_order": "none"}, "notes_on_the_results": {"notes": ["The remaining notes are on the crystal's structure and ground state.", "Its Ce comes out tetravalent, with no moment, which is doubtful in a compound without N, O, F or Cl: in our tests Ce was trivalent in all 30 such compounds that had a gap and a measured structure, though most of their formulas ask for that. So the real crystal, if it exists, may have moments on Ce, and then a narrower gap or none, whatever the method's usual error."]}, "run_times": {"this_property": ["HSE06 single point with band energies, 3 runs (9 atoms): from 68 s (16 k-points, bands at 5 k-points) to 4.0 min (60 k-points, bands at 6 k-points) on 16 vCPUs (AMD EPYC), summing to 6.8 min.", "HSE06 single point, 3 runs (9 atoms): from 76 s (30 k-points) to 3.0 min (60 k-points) on 16 vCPUs, summing to 6.2 min.", "HSE06+SOC single point with band energies, 4 runs (9 atoms, 30 k-points): from 9.3 min (bands at 3 k-points) to 25 min (bands at 11 k-points) on 32 vCPUs (Intel Xeon), summing to 70 min.", "Together these used 41 vCPU-hours."]}}